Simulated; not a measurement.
{"formula": "SrCuScSe2S", "space_group": "Cmcm", "property": "point defect", "of": {"defect": "N on S's site"}, "method": {"name": "DD-RSH-CAM supercell at one k-point, with the atoms held where r²SCAN left them after a search in PBEsol, and corrected for its size", "program": "VASP 6.6.1, with our DFT code for the band gap and the permittivities, and pydefect 0.10.1 for the correction", "known_error": "Four deep acceptors' levels were 0.4 to 1.2 eV deeper than measured."}, "notes": ["Charges from +1 to −1 were calculated, in a supercell of 60 atoms whose images lie 9.9 Å apart. There, at one mean-value k-point, away from Γ, VASP relaxed ten defect structures with PBEsol, and then, with r²SCAN, the best at each charge that the defect held. A relaxation stops, often at its first step in the second functional, once it is predicted to gain under 4 meV more in the first or 8 meV in the second, and that gain is counted. One that runs out of steps may have up to 50 meV left. The size correction (after Kumagai and Oba) uses a static permittivity of 14 to 21 by axis.", "The remaining notes are on the crystal's structure and ground state.", "r²SCAN puts Cu's and Ag's filled d levels too high, so such a compound's gap is typically 0.6 to 1.1 eV too narrow, and can close."], "caution": "Some of these results are doubtful; see the notes after them.", "values": {"stable_charges": null, "transition_levels": null}, "structure": {"cell": {"a": 3.935, "b": 13.292, "c": 9.914}, "sites": [["Sr", "4c", 0, 0.2606, 0.25], ["Cu", "4c", 0, 0.5253, 0.25], ["Sc", "4a", 0, 0, 0], ["Se", "8f", 0, 0.3635, 0.5564], ["S", "4c", 0, 0.9319, 0.25]], "relaxed_in": "r²SCAN", "starting_structure": "a calculated one from the Open Quantum Materials Database"}, "ground_state": {"method": "r²SCAN", "program": "our DFT code", "energy_above_hull_meV_per_atom": 0, "magnetic_order": "none"}, "notes_on_the_results": {"notes": ["VASP then ran DD-RSH-CAM on two of the defect's structures and on the perfect cell, with the atoms held. Those are the states that were stable in r²SCAN or might become so, and the hybrid hasn't tested any other charge. The valence-band top is the perfect cell's highest level, moved by r²SCAN's step from its k-point to the true top, and the gap of 2.0 eV is DD-RSH-CAM's by our DFT code. DD-RSH-CAM's share of exact exchange falls from 100% at short range to 13% at long range, which is the inverse of the crystal's electronic permittivity, and is half way between at 0.4 Å. In our tests DD-RSH-CAM gives Cu₂O its measured gap, but makes those of CuCl, CuBr and CuI 0.5 to 0.8 eV too wide.", "Its levels in DD-RSH-CAM aren't settled, since at a charge of 0 a carrier has a wide orbital, which in so small a cell gains up to 0.2 eV too much by exchange with itself.", "Counting from the valence-band top, the study from r²SCAN's energies, in HSE06's gap of 1.6 eV, has (0/−1) shallow, about 0.023 eV from the valence-band top by a hydrogen-like model.", "These further numbers aren't settled. By DD-RSH-CAM's own states, at 0 and −1, (0/−1) lies 0.14 eV above the valence-band top. The energy of so spread a hole depends on the cell. At its one k-point, the perfect crystal's highest filled level lies 0.23 eV below the valence-band top, and the hole gains up to 0.22 eV by exchange with itself."]}, "run_times": {"this_property": ["Our DFT code, r²SCAN DFPT permittivity and Born charges with their ground state (12 atoms, 96 k-points, further k-points of its own for the field's response): 36 s on 16 vCPUs (AMD EPYC).", "Our DFT code, RPA@r²SCAN dielectric matrix at one q-point with its ground state (12 atoms, 3 k-points, 1,082 empty bands, 150 eV screening cutoff): 28 s on 16 vCPUs (Intel Xeon).", "Our DFT code, DD-RSH-CAM single point (12 atoms, 81 k-points): 5.1 min on 16 vCPUs (Intel Xeon).", "Our DFT code, DD-RSH-CAM's screened stand-in single point with band energies (12 atoms, 81 k-points, bands at 1 k-point): 2.9 min on 16 vCPUs (Intel Xeon).", "Our DFT code, r²SCAN single point (12 atoms, 48 k-points): 14 s on 4 vCPUs (Intel Xeon).", "Our DFT code, HSE06 single point with band energies (12 atoms, 81 k-points, bands at 1 k-point): 94 s on 16 vCPUs (AMD EPYC).", "Our DFT code, r²SCAN single point with band energies (12 atoms, 96 k-points, bands at 4 k-points): 33 s on 4 vCPUs (Intel Xeon).", "Our DFT code, r²SCAN DFPT Γ-point phonons, permittivity and Born charges with their ground state (12 atoms, 96 k-points, further k-points of its own for the field's response): 53 s on 16 vCPUs (AMD EPYC).", "pydefect, finite-size charge corrections, 10 runs: 2 to 3 s each on 4 vCPUs (AMD EPYC), summing to 25 s.", "Its runs, timed or not, include those on the perfect crystal, and the semilocal search for the defect's structures."]}}